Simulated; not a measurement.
{"formula": "Ca4Bi0.467Sb1.533O", "space_group": "I4/mmm", "property": "random alloy", "of": {"alloy": "Ca4(Bi1-xSbx)2O", "x": 0.767}, "method": {"name": "r²SCAN+rVV10 on a special quasirandom cell of 105 atoms, at 0 K and without the entropy of mixing; the gap is HSE06's without spin–orbit coupling, self-consistent on one k-point, plus what a dense mesh adds in the end members, and with degenerate band edges averaged", "program": "The DFT code, and icet 4.0 for the arrangement", "known_error": "In our tests on 56 compounds of Tl, Pb or Bi, HSE06 without spin–orbit coupling missed the measured gap by 0.5 eV on average, and was usually too wide; in 15 alloys, mostly of tetrahedral semiconductors, its bowing was 0.2 eV off on average."}, "notes": ["A point with no name holds a band edge of an end member, and in the alloy may lie on a valley's slope.", "The distances are means over each shared site's 9 nearest atoms.", "Coordinates of k are in the reciprocal axes of the conventional cell."], "values": {"band_gap_eV": 1.51, "band_gap_with_spin_orbit_eV": 1.22, "gap_type": "indirect", "valence_top_at": "Γ", "conduction_bottom_at": "zone-boundary point k = (0, 0, 1)", "least_direct_gap_eV": 1.81, "gaps_to_the_conduction_edge_at_other_points_eV": {"near k = (0, 0, 0.48)": 1.66}, "bowing_at_this_x_eV": 0.03, "bowing_with_spin_orbit_eV": 0.19, "end_members_gaps_in_this_structure_eV": {"Ca4Bi2O": 1.42, "Ca4Sb2O": 1.54}, "mixing_energy_meV_per_atom": 0.4, "interaction_parameter_eV_per_shared_site": 0.008, "formation_energy_eV_per_atom": -1.851, "density_g_per_cm3": 4.3, "volume_Å3_per_atom": 25.43, "volume_above_vegards_law_percent": 0.0, "mean_nearest_neighbour_distances_Å": {"Ca–Bi": 3.31, "Ca–Sb": 3.28}}, "structure": {"cell": {"a": 4.676, "c": 16.276}, "sites": [["Ca", "4c", 0, 0.5, 0], ["Ca", "4e", 0, 0, 0.1648], [{"Bi": 0.233, "Sb": 0.767}, "4e", 0, 0, 0.3605], ["O", "2a", 0, 0, 0]], "relaxed_in": "r²SCAN+rVV10", "starting_structure": "one between the relaxed Ca4Bi2O and Ca4Sb2O, both begun in the structure of Ca4Bi2O, which is a calculated one from the Materials Project"}, "ground_state": {"method": "r²SCAN+rVV10", "program": "dft", "energy_above_hull_meV_per_atom": 0}, "notes_on_the_results": {"notes": ["The gap with spin–orbit coupling is HSE06's, less the 0.29 eV that the coupling takes from r²SCAN+rVV10's gap in this cell.", "The structure is the supercell's average, in Ca4Bi2O's symmetry, and the atoms lie up to 0.08 Å from its sites. A learned potential took the relaxation's first steps, and DFT finished it.", "The formation energy is relative to fcc Ca, rhombohedral Sb, rhombohedral Bi and O₂ molecules."]}, "run_times": {"this_property": ["r²SCAN+rVV10 single point, 3 runs (7 atoms): from 3 s (36 k-points) to 7 s (243 k-points) on 4 vCPUs, summing to 15 s.", "r²SCAN+rVV10 relaxation (7 atoms, 75 k-points, 4 steps): 7 s on 4 vCPUs (Intel Xeon 6975P-C).", "r²SCAN+rVV10 single point with band energies, 3 runs (7 atoms, 75 k-points): from 4 s (bands at 12 k-points) to 10 s (bands at 39 k-points) on 4 vCPUs, summing to 19 s.", "r²SCAN+rVV10+SOC single point with band energies, 2 runs (7 atoms, 36 k-points): 10 s (with a search for the band edges over many further k-points) and 11 s (bands at 10 k-points) on 4 vCPUs.", "The learned potential PET-MAD, first guess at the structure, which DFT may not use (7 atoms): 12 s on 4 vCPUs (AMD EPYC).", "r²SCAN+rVV10 single point, 4 runs (7 atoms): from 10 s (75 k-points, spin-polarised) to 21 s (120 k-points) on 4 vCPUs (Intel Xeon), summing to 57 s.", "r²SCAN+rVV10 relaxation (7 atoms, 75 k-points, 5 steps): 13 s on 4 vCPUs (Intel Xeon).", "r²SCAN+rVV10 relaxation (105 atoms, 2×2×2 k-mesh, 5 steps): 3.5 min on 16 vCPUs (Intel Xeon).", "r²SCAN+rVV10 single point with band energies, 6 runs (7 atoms): from 6 s (75 k-points, bands at 5 k-points) to 13 s (75 k-points, bands at 55 k-points) on 4 vCPUs (Intel Xeon), summing to 55 s.", "r²SCAN+rVV10 single point with band energies (105 atoms, 1 k-point, bands at 3 k-points): 93 s on 16 vCPUs (Intel Xeon).", "The learned potential PET-MAD, relaxations of the shaken end members, with the choice of their supercell (105 atoms): 34 s on 4 vCPUs (Intel Xeon).", "HSE06 single point with band energies, 4 runs (7 atoms, bands at 4 k-points): from 21 s to 31 s (both of those: 15 k-points) on 16 vCPUs (Intel Xeon), summing to 1.7 min.", "icet and the learned potential PET-MAD, search for a special quasirandom structure, and its relaxation to start DFT from (105 atoms): 34 s on 4 vCPUs (AMD EPYC).", "r²SCAN+rVV10+SOC single point with band energies, 2 runs (7 atoms, 15 k-points, bands at 4 k-points): 18 to 25 s each on 4 vCPUs (Intel Xeon).", "r²SCAN+rVV10+SOC single point with band energies (105 atoms, 1 k-point, bands at 2 k-points): 8.2 min on 16 vCPUs (Intel Xeon).", "HSE06 single point with unfolded bands (105 atoms, 1 k-point, bands at 3 k-points): 1.8 h on 32 vCPUs (Intel Xeon).", "Together these used 63 vCPU-hours.", "Of these, the runs added for a random alloy's supercell (methods run: r²SCAN+rVV10, a learned potential, HSE06, r²SCAN+rVV10+SOC) used 63 vCPU-hours.", "A calculation may also rest on runs that weren't added for it.", "Its runs, timed or not, include those on its pure end members."]}}